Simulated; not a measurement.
{"formula": "BaSiTe3", "space_group": "P-1", "property": "Seebeck coefficient against doping and temperature", "of": {"carriers": "electrons"}, "method": {"name": "Boltzmann equation at a constant relaxation time, on HSE06's bands with spin–orbit coupling, as our own script fitted them to its levels and r²SCAN's", "program": "The DFT code and BoltzTraP2 26.3.1", "known_error": "In our only tests with gaps over 1 eV in r²SCAN, on three oxides and TiCoSb, whose gaps reach 2.2 eV, it fell short of all 14 measured coefficients, typically by a third."}, "notes": ["BoltzTraP2 interpolated the bands from 581 k-points that symmetry leaves distinct, and misses further points near the edges by about 1 meV.", "Each mass is that of one parabolic band with as many electrons and the same conductivity or Seebeck coefficient.", "The values without an axis are for grains of all orientations side by side. In so low a symmetry the axes are the conductivity's principal ones, which are found anew at each doping and temperature.", "While one sign of carrier conducts, the coefficient depends on how the relaxation time changes with energy, and not on its length. The second set of values has scattering in proportion to the density of states, which in doped crystals missed measurements by more, nearly always falling short, and sometimes had the wrong sign.", "The highest power factor is sought among the dopings of 10¹⁷ to 10²¹ per cm³ that give the coefficient the carriers' own sign, and leave the Fermi level within 0.5 eV of the gap.", "Doping only moves the Fermi level in the static crystal's bands, which is crude at 10²¹ per cm³. Phonon drag and polarons are left out, and whether the crystal can be so doped or so heated isn't calculated.", "The remaining notes are on the crystal's structure and ground state.", "Without spin–orbit coupling, a narrow gap in r²SCAN+rVV10 of a compound of Sb, Te, Hg or Tl can be too wide as well as too narrow.", "With spin–orbit coupling a gap in r²SCAN+rVV10 is usually too narrow, so it needn't be nearer the real one than the gap without."], "structure": {"cell": {"a": 5.687, "b": 7.865, "c": 8.111, "alpha": 79.79, "beta": 86.97, "gamma": 88.45}, "sites": [["Ba", "2i", 0.2344, 0.1646, 0.182], ["Si", "2i", 0.0003, 0.3271, 0.6556], ["Te", "2i", 0.2243, 0.608, 0.615], ["Te", "2i", 0.2399, 0.7026, 0.0779], ["Te", "2i", 0.2644, 0.0784, 0.6337]], "relaxed_in": "r²SCAN+rVV10", "starting_structure": "a calculated one from the Alexandria database"}, "values": {"net_doping_per_cm3": [1e+18, 1e+19, 1e+20, 1e+21], "seebeck_coefficient_microvolt_per_K": {"300 K": [-594, -397, -210, -53], "600 K": [-674, -476, -279, -91], "900 K": [-708, -511, -313, -118]}, "seebeck_coefficient_with_scattering_by_density_of_states_microvolt_per_K": {"300 K": [-516, -322, -158, -52], "600 K": [-636, -439, -249, -89], "900 K": [-686, -491, -296, -113]}, "seebeck_coefficient_by_axis_microvolt_per_K": {"best conducting": {"300 K": [-594, -396, -204, -46], "600 K": [-662, -464, -267, -82], "900 K": [-696, -500, -302, -109]}, "second": {"300 K": [-588, -391, -208, -69], "600 K": [-712, -514, -318, -109], "900 K": [-740, -543, -344, -136]}, "third": {"300 K": [-606, -412, -246, -53], "600 K": [-675, -477, -280, -92], "900 K": [-709, -512, -314, -118]}}, "conductivity_over_relaxation_time_1e18_per_ohm_m_s": {"300 K": [0.028, 0.28, 2.8, 27], "600 K": [0.028, 0.28, 2.8, 26], "900 K": [0.027, 0.26, 2.6, 25]}, "conductivity_over_relaxation_time_by_axis_1e18_per_ohm_m_s": {"best conducting": {"300 K": [0.058, 0.58, 5.9, 46], "600 K": [0.053, 0.53, 5.2, 44], "900 K": [0.048, 0.48, 4.7, 41]}, "second": {"300 K": [0.015, 0.15, 1.5, 20], "600 K": [0.015, 0.15, 1.6, 20], "900 K": [0.017, 0.17, 1.8, 20]}, "third": {"300 K": [0.012, 0.12, 1.2, 14], "600 K": [0.015, 0.15, 1.4, 14], "900 K": [0.014, 0.14, 1.4, 13]}}, "undoped_seebeck_coefficient_microvolt_per_K": {"900 K": 1}, "undoped_seebeck_coefficient_with_scattering_by_density_of_states_microvolt_per_K": {"900 K": 265}, "undoped_seebeck_coefficient_by_axis_microvolt_per_K": {"best conducting": {"900 K": 83}, "second": {"900 K": 49}, "third": {"900 K": -477}}, "undoped_conductivity_over_relaxation_time_1e18_per_ohm_m_s": {"900 K": 0.0015}, "undoped_conductivity_over_relaxation_time_by_axis_1e18_per_ohm_m_s": {"best conducting": {"900 K": 0.0029}, "second": {"900 K": 0.00098}, "third": {"900 K": 0.00059}}, "undoped_carriers_of_each_sign_per_cm3": {"900 K": 2.7e+16}, "fermi_level_above_the_conduction_band_bottom_eV": {"300 K": [-0.11, -0.05, 0.02, 0.17], "600 K": [-0.27, -0.15, -0.03, 0.16], "900 K": [-0.46, -0.28, -0.09, 0.15]}, "conductivity_mass_in_electron_masses": {"300 K": [0.99, 0.99, 0.99, 1.0], "600 K": [1.0, 1.0, 1.0, 1.1], "900 K": [1.1, 1.1, 1.1, 1.1]}, "seebeck_mass_in_electron_masses": {"300 K": [2.2, 2.2, 2.3, 1.8], "600 K": [2.0, 2.0, 2.0, 1.6], "900 K": [1.8, 1.8, 1.8, 1.5]}, "highest_power_factor_over_relaxation_time_1e10_W_per_m_K2_s": {"300 K": 14, "600 K": 29, "900 K": 40}, "doping_at_that_power_factor_per_cm3": {"300 K": 2e+20, "600 K": 4e+20, "900 K": 5e+20}, "seebeck_coefficient_at_that_power_factor_microvolt_per_K": {"300 K": -147, "600 K": -167, "900 K": -176}, "gap_of_these_bands_eV": 1.43}, "ground_state": {"method": "r²SCAN+rVV10", "program": "dft", "energy_above_hull_meV_per_atom": 65, "magnetic_order": "none"}, "notes_on_the_results": {"notes": ["The bands are r²SCAN's, corrected by a fit to HSE06's own levels at 37 k-points. Near the edges the fit misses a point that is left out of it by about 3 meV, on average.", "The bands have a gap of 1.43 eV, against a gap of 1.10 eV in r²SCAN with spin–orbit coupling.", "Within 0.3 eV of their bottom, the conduction bands have minima at Γ (one valley), at the zone-boundary point k = (0, 0.5, 0) (one valley, 0.08 eV higher) and at Γ (one valley, 0.30 eV higher). Here k is in the reciprocal axes of the conventional cell. Valleys with a barrier of under 15 meV between them count as one.", "The undoped values hang on the gap, and the coefficient above all on the assumption that electrons and holes have the same relaxation time. At 900 K they hold only for a perfect crystal, since a real one's defects can outnumber so few carriers. At 300 and 600 K the gap is too wide for the sums to give them."]}, "run_times": {"this_property": ["r²SCAN single point (10 atoms, 36 k-points): 12 s on 4 vCPUs (AMD EPYC).", "r²SCAN single point (10 atoms, 120 k-points): 10 s on 16 vCPUs (AMD EPYC).", "r²SCAN single point with band energies (10 atoms, 36 k-points, bands at 124 k-points): 10 s on 16 vCPUs (AMD EPYC).", "r²SCAN single point with band energies, 2 runs (10 atoms, 36 k-points): 14 s (bands at 15 k-points) and 23 s (bands at 30 k-points) on 4 vCPUs (AMD EPYC).", "r²SCAN+SOC single point with band energies, 10 runs (10 atoms, 36 k-points): from 14 s (bands at 7 k-points) to 65 s (bands at 97 k-points) on 16 vCPUs, summing to 6.5 min.", "Gaussian-process model of a hybrid's correction to the bands, 3 runs: 2 s each on 4 vCPUs, summing to 6 s.", "HSE06+SOC single point with band energies, 2 runs (10 atoms, 12 k-points, light settings): 1.8 min (bands at 12 k-points) and 2.1 min (bands at 18 k-points) on 16 vCPUs (AMD EPYC).", "BoltzTraP2, band interpolation and Boltzmann transport (10 atoms, 9 bands, 581 irreducible k-points): 7 s on 4 vCPUs (Intel Xeon).", "BoltzTraP2, band interpolation and search for valleys (10 atoms, 9 bands, 581 irreducible k-points): 4 s on 4 vCPUs (Intel Xeon).", "Together these used 2.9 vCPU-hours."]}}